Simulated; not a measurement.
{"formula": "Pd5Te", "space_group": "C2/m", "property": "electric field gradients and quadrupole couplings", "method": {"name": "r²SCAN", "program": "our DFT code", "known_error": "In our tests on 74 crystals, 83 quadrupole couplings of various elements lay typically 10% from the measured ones, and within 25% four times in five, though small ones can be far off."}, "notes": ["The gradients are for atoms at rest. Vzz is the tensor's principal value of largest size. A coupling is the size of eQVzz/h, for the isotope's tabulated quadrupole moment Q (Stone, IAEA, INDC(NDS)-0833, 2021). A site's number counts its element's sites in the structure's order.", "Spin–orbit coupling is left out, which can move the gradients at and beside Te. In our tests it moved some heavy elements' by next to nothing, and Bi's in Bi₂Se₃ by over half."], "caution": "Some of these results are doubtful; see the notes after them.", "values": {"sites": {"Pd1": {"Vzz_1e21_V_per_m2": 8.15, "asymmetry": 0.03, "Vzz_axis": "along c (towards a neighbouring Te)", "isotope": "105Pd", "quadrupole_coupling_size_MHz": 130, "highest_NQR_line_MHz": 39.0}, "Pd2": {"Vzz_1e21_V_per_m2": 5.41, "asymmetry": 0.23, "Vzz_axis": "along its bonds to Pd and Te", "isotope": "105Pd", "quadrupole_coupling_size_MHz": 86.4, "highest_NQR_line_MHz": 25.7}, "Pd3": {"Vzz_1e21_V_per_m2": -5.36, "asymmetry": 0.45, "Vzz_axis": "at 89° to its shortest bond (to Te)", "isotope": "105Pd", "quadrupole_coupling_size_MHz": 85.5, "highest_NQR_line_MHz": 24.7}, "Te": {"Vzz_1e21_V_per_m2": -5.85, "asymmetry": 0.58}}}, "structure": {"cell": {"a": 9.335, "b": 4.458, "c": 5.48, "beta": 121.8}, "sites": [["Pd", "2a", 0, 0, 0], ["Pd", "4i", 0.3185, 0, 0.6792], ["Pd", "4i", 0.3488, 0, 0.1968], ["Te", "2c", 0, 0, 0.5]], "relaxed_in": "r²SCAN", "starting_structure": "a calculated one from the Alexandria database"}, "ground_state": {"method": "r²SCAN", "program": "our DFT code", "energy_above_hull_meV_per_atom": 21, "magnetic_order": "none"}, "notes_on_the_results": {"notes": ["By Löwdin's projections, Pd1's d orbitals hold 9.40 electrons, and dxy + dx²−y² − (dxz + dyz)/2 − dz² is +0.13, with z along the axis of Vzz; Pd2's d orbitals hold 9.41 electrons, and dxy + dx²−y² − (dxz + dyz)/2 − dz² is +0.11, with z along the axis of Vzz; Pd3's d orbitals hold 9.40 electrons, and dxy + dx²−y² − (dxz + dyz)/2 − dz² is −0.07, with z along the axis of Vzz. These counts move charge from anions to cations, so they compare only between sites with like neighbours, and to about 0.03 electron. A positive imbalance makes Vzz more positive, but uneven p orbitals, which aren't counted, often outweigh it.", "The gradient at Pd1, Pd2 and Pd3 is what is left of large parts that cancel. In our repeats of gradients over 0.3 × 10²¹ V/m² that passed our other checks, our DFT code's and VASP's sizes differed by over a quarter at 3 of 36 sites of Pd and 12 of 55 of Pt.", "At Te, a coarser mesh of k-points may change the gradient by up to a quarter, or by 0.04 × 10²¹ V/m² where it is small.", "The remaining notes are on the crystal's structure and ground state.", "The crystal lies 21 meV per atom above another structure of this formula, one built by analogy with a form of Pd₅As, in space group C2/m too but with its atoms arranged differently."]}, "run_times": {"this_property": ["Our DFT code, r²SCAN single point with electric field gradients, 2 runs (6 atoms): 15 s (1,944 k-points) and 30 s (4,212 k-points) on 16 vCPUs (AMD EPYC).", "Our DFT code, r²SCAN single point (6 atoms, 972 k-points): 42 s on 4 vCPUs (AMD EPYC).", "Together these used 15 vCPU-minutes."]}}